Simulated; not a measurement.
{"material": "amorphous Si₅₅Sr₂₄Na₂₁ oxide", "family": "silicate glasses and oxynitrides", "design": {"base": "Si", "second": "Na", "second_percent": 21, "third": "Sr", "third_percent": 24, "fourth": null, "fourth_percent": 0, "nitrogen": 0}, "nominal_atomic_percent": {"Na": 8.59, "O": 59.1, "Si": 22.49, "Sr": 9.82}, "method": "The learned potential PET-MAD-S 1.6 cooled 6 melts of about 98 atoms (starting temperature 3600 to 4200 K) at 79 to 92 K/ps, with its pressure corrected to DFT's, to 45% of their starting temperature, and then to 300 K in a few ps. r²SCAN+rVV10 then relaxed each glass's atoms and volume at 0 K. Springs kept the hot anions from pairing. So fast a quench leaves more disorder than a real glass has, and the composition may really crystallise or unmix. VASP then calculated the cells in r²SCAN+rVV10 at one k-point, without spin. A cell counts as relaxed if no force is over 0.15 eV/Å. A learned potential proposes how the ions follow a strain or a field, and directions in which it slides are pinned. That can leave one cell's modulus a fifth too high. The moduli are Voigt's averages, an upper bound. Neighbours are counted within 1.32 times the cation's usual distance to its three nearest anions, and their means are over the cations. The mean bond length averages each kind of bond's median. The formation energy is from the elements' crystals and molecules, whose runs had their own cutoff and k-meshes, with no correction. The electrons' responses are plain r²SCAN's. The spectrum is of independent electrons on a finer mesh, with the empty bands raised by HSE06's shift. Tauc's line is fitted where α is 30,000 to 200,000 per cm, and no gap is given where it ends well below the cells' lowest transitions. The index is at 633 nm, from ε∞ in a finite field, with that spectrum's dispersion.", "check_against_measurements": {"summary": "Against measurements on dense films and bulk glasses of oxides and oxynitrides, this method's mean error, and its root-mean-square error in a change, were: density 1% low and 5% (45 cases); Young's modulus 18% low and 21% (29 cases); index 1% high and 3% (34 cases); dielectric constant κ 3% low and 37% (76 cases); Tauc gap 13% low and 23% (31 cases, and 1 with no value). Over amorphous materials of all sorts, they were 1% high and 2% for 50 bond lengths, and 1% high and 13% for 53 coordination numbers. No formation energy or thermal conductivity was compared.", "properties": {"density": {"bar": "met", "least_change_taken_as_resolved": "12%"}, "Young's modulus": {"bar": "missed, with an error in a change of 21% (23% among films), against a bar of 11% and 64% for predicting no change", "least_change_taken_as_resolved": "26%"}, "refractive index": {"bar": "missed, with an error in a change of 4.1% among films, against a bar of 3.5% and 19% for predicting no change", "least_change_taken_as_resolved": "7%"}, "dielectric constant κ": {"bar": "missed, with an error in a change of 37% (45% among films), against a bar of 15% and 90% for predicting no change", "least_change_taken_as_resolved": "57%"}, "Tauc gap": {"bar": "missed, with an error in a change of 23%, against a bar of 9% and 39% for predicting no change", "least_change_taken_as_resolved": "26%"}, "mean bond length": {"bar": "missed, with an error in a change of 2.7% among films, against a bar of 2% and 22% for predicting no change", "least_change_taken_as_resolved": "4%"}, "mean coordination number": {"bar": "missed, with an error in a change of 13% (15% among films), against a bar of 10% and 69% for predicting no change", "least_change_taken_as_resolved": "17%"}}}, "density_g_per_cm3": {"mean": 3.023, "standard_error": 0.034, "cells": 6}, "youngs_modulus_gpa": {"mean": 59.357, "standard_error": 2.3, "cells": 5}, "refractive_index": {"mean": 1.562, "standard_error": 0.009, "cells": 4}, "static_dielectric_constant": {"mean": 6.692, "standard_error": 0.296, "cells": 4}, "tauc_gap_ev": {"mean": 5.834, "standard_error": 0.067, "cells": 4}, "mean_coordination": {"mean": 4.913, "standard_error": 0.039, "cells": 6}, "mean_bond_length_angstrom": {"mean": 2.117, "standard_error": 0.007, "cells": 6}, "formation_energy_ev_per_atom": {"mean": -2.986, "standard_error": 0.006, "cells": 6}, "reuss_lower_bound_on_youngs_modulus_gpa": 53.676, "neighbours": {"Na": {"O": {"number": 5.24, "median_distance_angstrom": 2.42}}, "O": {"Na": {"number": 0.751, "median_distance_angstrom": 2.42}, "Si": {"number": 1.533, "median_distance_angstrom": 1.634}, "Sr": {"number": 1.109, "median_distance_angstrom": 2.581}}, "Si": {"O": {"number": 4.023, "median_distance_angstrom": 1.634}}, "Sr": {"O": {"number": 6.672, "median_distance_angstrom": 2.581}}}, "spectrum": {"note": "Near and below the gap it includes the defect states that so fast a quench leaves.", "photon_energy_ev": [4.8, 5.3, 5.8, 6.3, 6.8, 7.3, 7.8, 8.3, 8.8], "epsilon_2": [0.0, 0.002, 0.014, 0.059, 0.165, 0.311, 0.467, 0.728, 1.063]}, "notes_on_the_results": {"remarks": ["Cell 1 gave no elastic constants. They came out unstable, which this method's noise can cause.", "HSE06's highest filled and lowest empty levels at Γ, which may be a defect's, lie 5.04, 5.19, 5.25, 5.26 eV apart in the cells. It puts the six levels on each side of the gap 1.10 eV further apart, on average, than r²SCAN does.", "Tauc's line is fitted to the cells' mean r²SCAN spectrum of independent electrons, raised by that much, where α is 30,000 to 200,000 cm⁻¹. α first reaches 10,000 cm⁻¹ at 6.30 eV and 100,000 cm⁻¹ at 7.80 eV.", "The cells' own indices are 1.583, 1.570, 1.544, 1.551, and those cells' mean density is 2.998 g/cm³."]}, "run_times": ["melt and quench on the learned potential PET-MAD-S 1.6 (with VASP's single points, to correct its pressure), 6 runs (96 to 104 atoms): 6,501 to 10,949 s each on 4 vCPUs (AMD EPYC).", "r²SCAN+rVV10 relaxation in VASP, 6 runs (96 to 104 atoms): 734 to 2,875 s each on 16 vCPUs (AMD EPYC, Intel Xeon).", "r²SCAN response to a field in VASP, 4 runs (96 to 104 atoms): 829 to 2,419 s each on 16 vCPUs (AMD EPYC, Intel Xeon).", "r²SCAN+rVV10 force constants in VASP, 4 runs (96 to 104 atoms): 996 to 1,432 s each on 16 vCPUs (AMD EPYC, Intel Xeon).", "r²SCAN+rVV10 elastic constants in VASP, with no result: 1,928 s on 16 vCPUs (AMD EPYC).", "HSE06 levels in VASP, 4 runs (96 to 104 atoms): 156 to 210 s each on 16 vCPUs (AMD EPYC, Intel Xeon).", "r²SCAN optical spectrum in VASP, 4 runs (96 to 104 atoms): 607 to 1,099 s each on 16 vCPUs (AMD EPYC, Intel Xeon).", "r²SCAN+rVV10 elastic constants in VASP, 5 runs (96 to 104 atoms): 1,445 to 2,064 s each on 16 vCPUs (AMD EPYC, Intel Xeon).", "r²SCAN response to a field in VASP (again, by damped steps, as the Born charges had missed their sum rule) (98 atoms): 1,410 s on 16 vCPUs (Intel Xeon)."]}